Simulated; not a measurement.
{"formula": "Cs3Dy3PaS8", "space_group": "R-3m", "property": "band gap", "method": {"name": "HSE06, without phonons or spin–orbit coupling", "program": "our DFT code", "known_error": "We have no test on such magnets, and in our tests on four magnetic dioxides of actinides HSE06 missed the measured gap by 0.3 eV on average."}, "notes": ["Whether the gap is direct is judged in the zone of the magnetic cell, which is twice as large as the crystal's primitive cell and folds its bands.", "Real 4f levels can lie within the gap, and absorb light below it.", "Spin–orbit coupling, which is left out, splits a partly filled f shell, and may change this gap markedly.", "The remaining notes are on the crystal's structure and ground state.", "Few compounds of Pa have been made, so a missing competing phase is likelier than usual.", "Dy is calculated as trivalent, with its 4f electrons held in the core, so their moment and levels are left out. Its PAW file is pslibrary's, regenerated with an added f projector that was set by agreement with VASP.", "A partly filled 5f shell has several states in r²SCAN, and a calculation can end in one that is up to 0.1 eV per atom above the lowest, with another gap and another ranking of the magnetic orders.", "r²SCAN puts the filled 5f levels of protactinium too high and the empty ones too low, so the real gap may be much wider than r²SCAN's.", "The ground state's values with spin–orbit coupling are our DFT code's without it, plus the changes that VASP finds in r²SCAN, since our DFT code can't add it with our PAW files that hold 4f electrons in the core.", "r²SCAN+rVV10 can choose the wrong magnetic order, or give one to a crystal that really has none."], "caution": "The crystal's structure or ground state is in some doubt; see the notes after the results.", "values": {"band_gap_eV": 1.71, "gap_type": "direct", "least_direct_gap_eV": 1.71, "band_gap_with_spin_orbit_eV": null}, "structure": {"cell": {"a": 8.064, "c": 24.381}, "sites": [["Cs", "9d", 0.5, 0, 0.5], ["Dy", "9e", 0.5, 0, 0], ["Pa", "3a", 0, 0, 0], ["S", "6c", 0, 0, 0.2733], ["S", "18h", 0.1661, 0.8339, 0.0601]], "relaxed_in": "r²SCAN+rVV10", "starting_structure": "a calculated one from the Alexandria database"}, "ground_state": {"method": "r²SCAN+rVV10", "program": "our DFT code", "energy_above_hull_meV_per_atom": 2, "band_gap_eV": 0.42, "band_gap_with_spin_orbit_eV": 0.34, "magnetic_order_without_4f_moments": "antiferromagnetic", "kind_of_order_is_decided_in_this_method": false}, "notes_on_the_results": {"notes": ["HSE06 with spin–orbit coupling isn't set up here for magnets. The change that the coupling makes in VASP's r²SCAN would leave a gap of 1.63 eV, but what it does to this partly filled shell there needn't hold in HSE06.", "The remaining notes are on the crystal's structure and ground state.", "The ground state's moments on protactinium are the spins alone, without the orbital moments that spin–orbit coupling brings. The real moments on protactinium, and their order, may be quite different, or they may vanish.", "The magnetic order is undecided, since the lowest states are too close to rank with confidence. The spins lie 8.1 Å or more apart and hardly couple, so they would be paramagnetic at all but the lowest temperatures.", "The gap depends on the order: in r²SCAN+rVV10 and on the same k-points, another state, with a net moment of 1.0 μB per formula unit, has a gap that is 0.06 eV narrower.", "The ground state's band edges weren't searched for again with spin–orbit coupling, so its gap with that may be too wide."]}, "run_times": {"this_property": ["Our DFT code, HSE06 single point with band energies, 2 runs (30 atoms, 8 k-points, bands at 5 k-points, spin-polarised): 11 to 12 min each on 32 vCPUs (Intel Xeon).", "Our DFT code, PBEsol+U single point, 2 runs (30 atoms, 4 k-points, spin-polarised): 43 s to 13 min each on 4 vCPUs (Intel Xeon).", "Our DFT code, PBEsol+U search for the lowest filling of the orbitals (30 atoms, 4 k-points, spin-polarised, light settings): 96 s on 4 vCPUs (Intel Xeon).", "Together these used 13 vCPU-hours."]}}